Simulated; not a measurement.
{"formula": "Ba3HfS5", "space_group": "I4/mcm", "property": "lattice thermal conductivity", "of": {"temperature_K": 300}, "method": {"name": "harmonic phonons by finite displacements in r²SCAN+rVV10", "program": "Our DFT code for the forces and phonopy 4.13 for the interpolation, with our own scripts for the force constants and sums", "known_error": "In our tests of r²SCAN, 11 of 136 crystals with a measured structure had an imaginary mode, and in 7 crystals whose lowest mode was at 20i to 73i cm⁻¹, VASP's lay within 9 cm⁻¹ of it."}, "notes": ["Wavevectors q are in the reciprocal axes of the conventional cell.", "The values leave out spin–orbit coupling.", "The remaining notes are on the crystal's structure and ground state.", "The gap in r²SCAN+rVV10 is typically 20 to 30% too narrow, by our tests."], "caution": "Some of these results are doubtful; see the notes after them.", "values": {"conductivity_W_per_m_K": null}, "structure": {"cell": {"a": 8.427, "c": 14.38}, "sites": [["Ba", "4a", 0, 0, 0.25], ["Ba", "8h", 0.1606, 0.6606, 0], ["Hf", "4b", 0, 0.5, 0.25], ["S", "4c", 0, 0, 0], ["S", "16l", 0.1554, 0.6554, 0.3507]], "relaxed_in": "r²SCAN+rVV10", "starting_structure": "a calculated one from the Alexandria database"}, "ground_state": {"method": "r²SCAN+rVV10", "program": "our DFT code", "energy_above_hull_meV_per_atom": 75, "magnetic_order": "none"}, "notes_on_the_results": {"notes": ["No conductivity was calculated, since the Boltzmann equation needs every phonon to be real.", "There are imaginary modes at 3 of the 4 wavevectors that were calculated. The lowest calculated mode is 49i cm⁻¹ at the zone-boundary point q = (0, 0, 1). It has 62% of its kinetic energy on S and 38% on Ba. S moves furthest. So the crystal would distort at 0 K, unless zero-point motion prevents it. Heat can make such a structure stable, which harmonic phonons can't show."]}, "run_times": {"this_property": ["Our DFT code, r²SCAN+rVV10 single point (18 atoms, 4×4×4 k-mesh): 24 s on 4 vCPUs (AMD EPYC).", "Our DFT code, r²SCAN+rVV10 single point, 41 runs: from 16 s (18 atoms, 4×4×4 k-mesh) to 95 s (36 atoms, 32 k-points) on 16 vCPUs, summing to 22 min.", "Our DFT code, r²SCAN DFPT permittivity and Born charges with their ground state (18 atoms, 32 k-points, further k-points of its own for the field's response): 18 s on 16 vCPUs (AMD EPYC).", "phonopy, phonon spectrum and thermal properties from given force constants (18 atoms): 5 s on 4 vCPUs (AMD EPYC).", "phonopy, phonon density of states from given force constants (18 atoms): 3 s on 4 vCPUs (AMD EPYC).", "Together these used 5.9 vCPU-hours."]}}